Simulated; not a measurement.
{"formula": "YMnRuGe2", "space_group": "I-4m2", "property": "surface energy and work function", "of": {"face": "(1 0 3)", "terminations": ["Mn, with Ge at 0.28 Å beneath it as cut", "Ru, with Ge at 0.28 Å beneath it as cut"]}, "method": {"name": "r²SCAN on a slab", "program": "dft", "known_error": "In our r²SCAN tests on four faces of Fe and Ni, work functions were 0.25 to 1.0 eV too low, and Fe's mean surface energy matched measurement; other magnets' are untested."}, "notes": ["The slab was started in the crystal's magnetic order, and no other was tried at the face.", "The surface stress is rough: in our test on one face of a metal, it went from 0.8 to 1.9 N/m with the mesh and the thickness.", "The moments are sizes, for each element's outermost atoms, however deep those lie. Each is within a sphere whose radius is about 0.4 of its atom's shortest bond, so a change in that bond at the face changes the value by that alone.", "The cut breaks 12.3 Y–Ge (3.11 Å), 9.2 Y–Mn (3.36 Å), 9.2 Y–Ru (3.36 Å), 6.2 Mn–Ru (2.85 Å), 3.1 Ge–Ge (2.54 Å), 3.1 Mn–Ge (2.46 Å) and 3.1 Ru–Ge (2.46 Å) bonds per nm², for the two new faces together.", "The slab's two sides differ, so its energy and stress are their means, and any pair of numbers is in the order of the terminations.", "The slab is bare and stoichiometric. A learned potential (PET-OMat) chose its cut and starting positions, from which r²SCAN relaxed it, with its middle held. A reconstruction may have been missed, and no other thickness was tried.", "The remaining notes are on the crystal's structure and ground state.", "r²SCAN can give a metal moments that are too large, or that the real one lacks, and can choose the wrong order."], "values": {"mean_surface_energy_J_per_m2": 1.36, "work_function_eV": [3.86, 4.36], "mean_tensile_surface_stress_averaged_over_directions_N_per_m": 0.3, "outer_atoms_move_out_from_slab_middle_A": [{"Mn": -0.21}, {"Ru": -0.57}], "moment_within_spheres_of_topmost_atoms_μB": [{"Mn": 3.74}, {"Mn": 3.43}], "their_moment_within_spheres_in_the_crystal_μB": [{"Mn": 3.26}, {"Mn": 3.26}]}, "structure": {"cell": {"a": 4.024, "c": 10.745}, "sites": [["Y", "2a", 0, 0, 0], ["Mn", "2c", 0, 0.5, 0.25], ["Ru", "2d", 0, 0.5, 0.75], ["Ge", "4e", 0, 0, 0.382]], "relaxed_in": "r²SCAN", "starting_structure": "a calculated one from the Alexandria database", "slab": {"atoms": 20, "thickness_A": 10.7, "surface_cell": {"a": 4.02, "b": 8.33, "gamma": 104.0}}}, "ground_state": {"method": "r²SCAN", "program": "dft", "energy_above_hull_meV_per_atom": 0, "magnetic_order": "ferromagnetic"}, "notes_on_the_results": {"notes": ["Another cut of this face gives 1.46 J/m², as the mean of its two sides."]}, "run_times": {"this_property": ["The learned potential PET-OMat, first guess at the structure, which DFT may not use (5 atoms): 8 s on 4 vCPUs (AMD EPYC).", "The learned potential PET-OMat, screening and relaxations of candidate slabs, 3 runs (at most 96 atoms): from 30 s (1 face) to 1.9 min (13 faces) on 16 vCPUs (Intel Xeon), summing to 3.1 min.", "r²SCAN relaxation in a fixed cell, 7 runs (spin-polarised, cell with vacuum): from 19 s (10 atoms, 81 k-points, 4 steps) to 3.8 min (40 atoms, 25 k-points, 5 steps) on 16 vCPUs (AMD EPYC), summing to 11 min.", "r²SCAN single point, 14 runs (spin-polarised): from 28 s (10 atoms, 196 k-points, cell with vacuum) to 4.3 min (40 atoms, 49 k-points, cell with vacuum) on 16 vCPUs, summing to 23 min.", "Together these used 9.7 vCPU-hours.", "These runs were for 7 cuts of its faces together."]}}